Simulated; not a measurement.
{"formula": "La5Ta2O12", "space_group": "C2/m", "property": "phonon spectrum", "method": {"name": "harmonic phonons by finite displacements in r²SCAN", "program": "The DFT code for the forces and phonopy 4.13 for the interpolation, with our own scripts for the force constants and sums", "known_error": "In our tests of r²SCAN on magnetic insulators, mostly with a U, the highest optical frequency at Γ, without any longitudinal shift, was typically 1% from the measured one and at worst 35% (17 crystals), and the entropy, which lacks the spins' part, up to 22% too low (4)."}, "notes": ["Those differ slightly, which adds to the error of any difference between the runs, and can by itself fail a check.", "The force constants are from frozen waves at 8 distinct wavevectors, on a superlattice that is at least 12 Å across.", "Its magnetic state has less symmetry than its space group, as has any distortion that comes with it, which can split modes, and where it makes two kinds of one named point, the softer is listed.", "The LO–TO splitting is from Born charges and ε∞ found by perturbation theory with PBEsol+U, on the crystal as relaxed in PBEsol+U, with a U of 2.5 eV on Ta, so the longitudinal modes and the highest frequency are less sure than the rest.", "The sums over the modes are given whether or not the crystal survives to each temperature, and leave out anharmonicity, thermal expansion and the spins' part.", "An instability between the calculated wavevectors could be missed, as could a weak one to a uniform strain.", "The Debye temperature is that of a Debye spectrum with the same mean frequency, and can lie far from the usual one, which rests on the sound waves.", "The dispersion's lines are in the reciprocal axes of the conventional cell, and run from Γ up to the wave that doubles the primitive cell. A point with * is interpolated, which is least sure for the lowest branches, and can make a real mode imaginary. At ζ = 0 the longitudinal modes have their shift for that direction. The moments make some equivalent directions unlike. Each line is only one of those, and its indices don't say which.", "Wavevectors q are in the reciprocal axes of the conventional cell.", "The values leave out spin–orbit coupling.", "The remaining notes are on the crystal's structure and ground state.", "r²SCAN can choose the wrong magnetic order, or give one to a crystal that really has none."], "caution": "The crystal's structure or ground state is in some doubt; see the notes after the results.", "values": {"has_imaginary_modes": false, "highest_frequency_cm-1": 733, "optical_frequencies_at_gamma_cm-1": [74, 87, 92, 106, 116, 118, 120, 127, 133, 134, 141, 152, 156, 166, 180, 198, 204, 209, 219, 223, 239, 245, 255, 268, 269, 272, 274, 285, 302, 307, 309, 318, 330, 335, 340, 353, 376, 390, 393, 395, 408, 413, 439, 440, 455, 467, 500, 513, 520, 560, 586, 616, 637, 725], "frequencies_at_zone_boundary_cm-1": {"q = (0, 0, 1/2)": [49, 53, 56, 70, 98, 102, 102, 108, 111, 112, 124, 126, 134, 142, 147, 166, 186, 187, 194, 200, 200, 213, 226, 240, 248, 254, 269, 273, 278, 280, 285, 310, 310, 323, 324, 329, 334, 356, 366, 370, 392, 399, 408, 414, 442, 447, 455, 462, 465, 505, 512, 520, 567, 586, 637, 670, 722], "q = (1, 0, 1/2)": [57, 68, 82, 86, 88, 91, 98, 107, 112, 119, 125, 134, 140, 162, 163, 164, 166, 175, 183, 197, 204, 208, 216, 230, 242, 249, 261, 266, 278, 288, 291, 310, 311, 314, 326, 327, 337, 356, 371, 382, 384, 396, 397, 407, 443, 455, 456, 467, 477, 483, 514, 516, 565, 629, 652, 663, 726], "q = (1, 0, 0)": [58, 67, 71, 74, 91, 92, 96, 113, 127, 128, 128, 130, 134, 134, 142, 164, 168, 182, 195, 204, 212, 213, 221, 222, 250, 250, 264, 267, 281, 284, 293, 300, 305, 315, 318, 333, 340, 352, 376, 382, 385, 398, 408, 410, 431, 455, 456, 461, 482, 503, 509, 512, 581, 620, 652, 664, 733], "q = (1/2, 1/2, 1/2)": [65, 78, 87, 88, 95, 97, 106, 107, 112, 112, 123, 135, 136, 151, 155, 166, 168, 171, 180, 189, 190, 204, 245, 250, 255, 264, 265, 282, 293, 293, 306, 307, 319, 321, 326, 341, 342, 356, 357, 375, 382, 392, 396, 415, 416, 433, 441, 459, 490, 497, 515, 534, 549, 573, 645, 655, 693], "q = (1/2, 1/2, 0)": [70, 76, 79, 81, 84, 95, 101, 103, 114, 115, 116, 135, 145, 147, 153, 156, 169, 176, 180, 187, 197, 207, 238, 254, 259, 264, 267, 285, 291, 301, 305, 317, 320, 326, 330, 333, 339, 358, 361, 366, 381, 391, 393, 399, 407, 426, 451, 462, 485, 494, 523, 552, 573, 591, 611, 657, 694]}, "dispersion_cm-1": {"(ζ, 0, 0)": {"ζ = 0": [0, 0, 0, 74, 87, 93, 106, 117, 118, 120, 129, 133, 134, 141, 152, 156, 168, 180, 204, 209, 218, 219, 223, 239, 245, 257, 268, 269, 272, 274, 302, 306, 307, 309, 318, 330, 335, 353, 376, 384, 390, 393, 396, 413, 428, 439, 455, 467, 481, 500, 520, 543, 580, 616, 637, 666, 725], "ζ = 1/2*": [37, 38, 74, 74, 84, 95, 101, 102, 117, 126, 129, 131, 134, 136, 156, 160, 162, 191, 194, 207, 211, 213, 221, 231, 255, 256, 263, 269, 280, 281, 287, 296, 309, 321, 325, 328, 339, 352, 372, 379, 385, 395, 405, 411, 426, 455, 455, 469, 476, 499, 506, 535, 581, 618, 647, 664, 731], "ζ = 1": [58, 67, 71, 74, 91, 92, 96, 113, 127, 128, 128, 130, 134, 134, 142, 164, 168, 182, 195, 204, 212, 213, 221, 222, 250, 250, 264, 267, 281, 284, 293, 300, 305, 315, 318, 333, 340, 352, 376, 382, 385, 398, 408, 410, 431, 455, 456, 461, 482, 503, 509, 512, 581, 620, 652, 664, 733]}, "(0, ζ, 0)": {"ζ = 0": [0, 0, 0, 74, 87, 93, 106, 116, 119, 120, 127, 133, 134, 141, 152, 156, 166, 180, 198, 204, 209, 219, 223, 243, 255, 261, 268, 270, 272, 285, 301, 307, 309, 318, 322, 330, 335, 340, 367, 376, 390, 395, 409, 413, 439, 440, 455, 467, 500, 513, 513, 520, 560, 586, 616, 657, 725], "ζ = 1/2*": [65, 73, 81, 82, 88, 93, 99, 100, 109, 120, 131, 135, 142, 148, 152, 155, 163, 170, 185, 187, 202, 206, 238, 255, 259, 270, 274, 277, 283, 299, 301, 318, 322, 327, 331, 335, 344, 350, 368, 372, 374, 389, 395, 398, 404, 427, 460, 467, 491, 498, 508, 527, 591, 598, 610, 650, 695], "ζ = 1": [58, 67, 71, 74, 91, 92, 96, 113, 127, 128, 128, 130, 134, 134, 142, 164, 168, 182, 195, 204, 212, 213, 221, 222, 250, 250, 264, 267, 281, 284, 293, 300, 305, 315, 318, 333, 340, 352, 376, 382, 385, 398, 408, 410, 431, 455, 456, 461, 482, 503, 509, 512, 581, 620, 652, 664, 733]}, "(0, 0, ζ)": {"ζ = 0": [0, 0, 0, 74, 88, 93, 106, 116, 118, 120, 131, 133, 134, 141, 152, 158, 175, 180, 199, 204, 209, 219, 223, 239, 245, 255, 268, 269, 274, 284, 302, 307, 309, 318, 326, 330, 335, 353, 376, 378, 390, 393, 405, 413, 439, 439, 455, 457, 467, 500, 513, 520, 562, 616, 637, 649, 725], "ζ = 1/4*": [28, 31, 59, 69, 83, 94, 108, 109, 113, 118, 123, 131, 140, 143, 156, 163, 168, 186, 198, 202, 206, 216, 223, 239, 246, 255, 268, 271, 275, 281, 295, 308, 310, 323, 326, 327, 334, 355, 368, 376, 393, 395, 407, 413, 440, 443, 455, 460, 465, 503, 512, 520, 563, 600, 637, 661, 723], "ζ = 1/2": [49, 53, 56, 70, 98, 102, 102, 108, 111, 112, 124, 126, 134, 142, 147, 166, 186, 187, 194, 200, 200, 213, 226, 240, 248, 254, 269, 273, 278, 280, 285, 310, 310, 323, 324, 329, 334, 356, 366, 370, 392, 399, 408, 414, 442, 447, 455, 462, 465, 505, 512, 520, 567, 586, 637, 670, 722]}}, "density_of_states": {"bin_width_cm-1": 40, "percent_of_modes": [0, 4, 13, 9, 9, 4, 9, 9, 8, 8, 5, 5, 5, 2, 2, 2, 3, 1, 0]}, "mean_frequency_cm-1": 296, "mean_frequency_by_element_cm-1": {"La": 141, "Ta": 163, "O": 383}, "debye_temperature_of_the_mean_frequency_K": 568, "widest_gap_cm-1": 23, "branch_groups": [{"branches": 56, "range_cm-1": [0, 670], "kinetic_energy_percent": {"O": 63, "La": 27, "Ta": 11}}, {"branches": 1, "range_cm-1": [693, 733], "kinetic_energy_percent": {"O": 99}}], "zero_point_energy_meV_per_atom": 55.1, "vibrational_free_energy_meV_per_atom": {"50 K": 55, "100 K": 53, "200 K": 41, "298 K": 22, "600 K": -77, "1000 K": -265}, "vibrational_entropy_J_per_K_mol_atoms": {"50 K": 1.8, "100 K": 6.3, "200 K": 15.5, "298 K": 23.1, "600 K": 38.7, "1000 K": 51.0}, "isochoric_heat_capacity_J_per_K_mol_atoms": {"50 K": 3.8, "100 K": 9.6, "200 K": 17.1, "298 K": 20.5, "600 K": 23.7, "1000 K": 24.5}, "isochoric_specific_heat_at_298_K_J_per_g_K": 0.313, "mean_on_site_force_constant_N_per_m": {"La": 195, "Ta": 421, "O": 156}, "rms_displacement_along_one_axis_at_298_K_Å": {"La": 0.069, "Ta": 0.064, "O": 0.084}, "rms_displacement_along_one_axis_at_0_K_Å": {"La": 0.032, "Ta": 0.028, "O": 0.057}, "rms_displacement_by_axis_at_298_K_Å": {"La": {"a": 0.068, "b": 0.07, "c": 0.069}, "Ta": {"a": 0.059, "b": 0.065, "c": 0.069}, "O": {"a": 0.084, "b": 0.082, "c": 0.086}}}, "structure": {"cell": {"a": 12.987, "b": 6.112, "c": 7.847, "beta": 107.43}, "sites": [["La", "2a", 0, 0, 0], ["La", "4i", 0.3073, 0, 0.1406], ["La", "4i", 0.3076, 0, 0.6685], ["Ta", "4h", 0, 0.2348, 0.5], ["O", "4i", 0.0014, 0, 0.6844], ["O", "4i", 0.4989, 0, 0.6717], ["O", "8j", 0.156, 0.2494, 0.0788], ["O", "8j", 0.1577, 0.2606, 0.5777]], "relaxed_in": "r²SCAN", "starting_structure": "a calculated one from the Alexandria database"}, "ground_state": {"method": "r²SCAN", "program": "dft", "energy_above_hull_meV_per_atom": 38, "magnetic_order": "antiferromagnetic"}, "notes_on_the_results": {"notes": ["The optical frequencies at Γ are without the shift of the longitudinal modes, which takes none above the highest.", "The zone's boundary is listed only where a wave doubles the cell. The softest mode there has 68% of its kinetic energy on Ta, 18% on La and 14% on O, and moves the atoms mostly along b. Ta moves furthest.", "The forces are those of its calculated antiferromagnetic order at 0 K.", "The remaining notes are on the crystal's structure and ground state.", "Where a spin is spread over several atoms, as here, the gap in r²SCAN was typically about half of HSE06's in our tests."]}, "run_times": {"this_property": ["r²SCAN single point, 243 runs (spin-polarised): from 1.7 min (38 atoms, 144 k-points) to 13 min (76 atoms, 72 k-points) on 16 vCPUs (AMD EPYC), summing to 21 h.", "r²SCAN single point, 30 runs (76 atoms, 72 k-points, spin-polarised): 15 to 32 min each on 16 vCPUs (AMD EPYC), summing to 8.8 h.", "PBEsol+U single point, 2 runs (38 atoms, spin-polarised): 10 s (18 k-points) and 36 s (72 k-points) on 16 vCPUs (AMD EPYC).", "PBEsol+U relaxation (38 atoms, 18 k-points, spin-polarised, 7 steps): 24 s on 16 vCPUs (AMD EPYC).", "PBEsol+U single point with band energies, 2 runs (38 atoms, 72 k-points, spin-polarised): 84 s (bands at 61 k-points) and 85 s (bands at 86 k-points) on 16 vCPUs (AMD EPYC).", "PBEsol+U DFPT permittivity and Born charges with their ground state (38 atoms, 48 k-points, 128-point k-mesh for the field's response in a reduced basis, spin-polarised): 36 min on 32 vCPUs (Intel Xeon).", "phonopy, phonon spectrum and thermal properties from given force constants (19 atoms): 7 s on 4 vCPUs (AMD EPYC).", "phonopy, phonon density of states from given force constants (19 atoms): 3 s on 4 vCPUs (AMD EPYC).", "phonopy, phonon dispersion from given force constants (19 atoms): 1 s on 4 vCPUs (AMD EPYC).", "Together these used 495 vCPU-hours."]}}